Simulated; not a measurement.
{"formula": "CsBa(BH4)3", "space_group": "P2_12_12", "property": "spin–orbit splittings at the band edges", "method": {"name": "r²SCAN with spin–orbit coupling", "program": "dft", "known_error": "In our tests on 11 semiconductors with no atom heavier than tellurium, r²SCAN's split-off energies were typically 5% under the measured ones (in Carrier and Wei, arXiv:cond-mat/0403409), while its gaps are usually too narrow, and its spin splittings have had only one test against measurement (Sakano et al., arXiv:1205.3005)."}, "notes": ["The bands, and so the gap, were made self-consistent with spin–orbit coupling, with no atom moved.", "Coordinates of k are in the reciprocal axes of the conventional cell.", "The remaining notes are on the crystal's structure and ground state.", "The gap in r²SCAN is typically 20 to 30% too narrow, by our tests."], "structure": {"cell": {"a": 8.026, "b": 8.139, "c": 6.489}, "sites": [["Cs", "2a", 0, 0, 0.0469], ["Ba", "2b", 0, 0.5, 0.4957], ["B", "2b", 0, 0.5, 0.9965], ["B", "4c", 0.169, 0.833, 0.5903], ["H", "4c", 0.0324, 0.7948, 0.6549], ["H", "4c", 0.0692, 0.604, 0.1031], ["H", "4c", 0.1053, 0.4318, 0.8898], ["H", "4c", 0.1798, 0.8041, 0.4049], ["H", "4c", 0.1852, 0.9796, 0.6205], ["H", "4c", 0.2219, 0.2549, 0.3204]], "relaxed_in": "r²SCAN", "starting_structure": "a guess, made by putting other elements into another crystal's structure, and relaxing or resizing it with learned potentials"}, "values": {"r²SCAN_gap_without_the_coupling_eV": 6.5, "r²SCAN_gap_with_the_coupling_eV": 6.49, "valence_top_at": "zone-boundary point k = (0, 0, 0.5)", "conduction_bottom_at": "near k = (0, 0.29, 0)", "valence_spin_splitting_meV": 0, "valence_spin_splitting_coefficient_α_eV_Å": "under 0.05", "conduction_spin_splitting_meV": 28}, "ground_state": {"method": "r²SCAN", "program": "dft", "energy_above_hull_meV_per_atom": 0, "magnetic_order": "none"}, "notes_on_the_results": {"notes": ["Without the coupling, neither edge is a threefold level that lies clear of the other bands, so no split-off energy is given.", "Spins at the valence edge: the band's two branches lie within 1 meV of each other. Near the zone-boundary point k = (0, 0, 0.5) they have no splitting that is linear in k, or one with a coefficient under 0.05 eV Å. The fit gives about 0.008, which is too small to be resolved here.", "Spins at the conduction edge: the band's two branches lie 28 meV apart. The edge lies 0.161 Å⁻¹ from the zone-boundary point k = (0, 0.5, 0), where time reversal makes them meet, and 89 meV lower than the band there. That is more than the splitting, so the edge has been moved by something else, and no linear coefficient describes it. Close to that point the band's branches part by 2αk, with α of 1.04 eV Å along [0 1 0] and next to nothing across it, which doesn't count as the edge's."]}, "run_times": {"this_property": ["r²SCAN+SOC single point with band energies (34 atoms, 24 k-points, with a search for the band edges over many further k-points): 65 s on 16 vCPUs (AMD EPYC)."]}}